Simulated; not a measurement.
{"formula": "Cu2InAlS4", "space_group": "I-4", "property": "infrared spectrum", "method": {"name": "r²SCAN, from the harmonic vibrations at Γ and the Born charges", "program": "dft", "known_error": "In our tests of r²SCAN on 200 measured infrared and Raman lines of 41 crystals, half of the frequencies were within 1.6% and nine in ten within 7%, soft ones worst, but no intensity was compared with a measurement."}, "notes": ["By symmetry, the optical modes are 3A, seen in Raman spectra alone; and 6B + 6E, seen in both Raman and infrared spectra.", "Only a few kinds of bond are examined in naming a mode's motion, so it may also stretch others.", "The lines are at their harmonic, transverse frequencies. Stability away from Γ wasn't calculated. Intensities are areas, averaged over directions and for a mole of the formula as it's written. A relative one has the largest as 100, and is null where symmetry forbids the line. Brackets give the direction of the field that is absorbed. Only the main shares of the kinetic energy are given.", "The remaining notes are on the crystal's structure and ground state.", "r²SCAN puts Cu's and Ag's filled d levels too high, so such a compound's gap is typically 0.6 to 1.1 eV too narrow, and can close."], "values": {"infrared_active_lines": 12, "strongest_line_cm-1": 425, "its_intensity_km_per_mol": 834, "total_intensity_km_per_mol": 2240, "highest_polar_longitudinal_frequency_cm-1": 450, "lines": [{"frequency_cm-1": 75, "symmetry": "E (⊥ c)", "relative_intensity": 0, "raman_active": true, "kinetic_energy": "Cu 70%, In 15%"}, {"frequency_cm-1": 88, "symmetry": "B (∥ c)", "relative_intensity": 1, "raman_active": true, "kinetic_energy": "Cu 47%, In 42%"}, {"frequency_cm-1": 105, "symmetry": "B (∥ c)", "relative_intensity": 0, "raman_active": true, "kinetic_energy": "Cu 85%"}, {"frequency_cm-1": 108, "symmetry": "E (⊥ c)", "relative_intensity": 0, "raman_active": true, "kinetic_energy": "Cu 48%, In 32%"}, {"frequency_cm-1": 170, "symmetry": "E (⊥ c)", "relative_intensity": 10, "raman_active": true, "kinetic_energy": "Cu 37%, S 36%, Al 19%", "motion": "stretches Cu–S"}, {"frequency_cm-1": 204, "symmetry": "B (∥ c)", "relative_intensity": 10, "raman_active": true, "kinetic_energy": "S 38%, Cu 24%, In 19%", "motion": "stretches Cu–S"}, {"frequency_cm-1": 256, "symmetry": "B (∥ c)", "relative_intensity": 15, "raman_active": true, "kinetic_energy": "S 78%", "motion": "stretches Cu–S"}, {"frequency_cm-1": 260, "symmetry": "E (⊥ c)", "relative_intensity": 14, "raman_active": true, "kinetic_energy": "S 83%", "motion": "stretches Cu–S"}, {"frequency_cm-1": 283, "symmetry": "A", "relative_intensity": null, "raman_active": true, "kinetic_energy": "S 100%", "motion": "stretches Cu–S"}, {"frequency_cm-1": 302, "symmetry": "A", "relative_intensity": null, "raman_active": true, "kinetic_energy": "S 100%"}, {"frequency_cm-1": 314, "symmetry": "E (⊥ c)", "relative_intensity": 49, "raman_active": true, "kinetic_energy": "S 82%, In 15%"}, {"frequency_cm-1": 341, "symmetry": "B (∥ c)", "relative_intensity": 12, "raman_active": true, "kinetic_energy": "S 88%"}, {"frequency_cm-1": 348, "symmetry": "A", "relative_intensity": null, "raman_active": true, "kinetic_energy": "S 100%"}, {"frequency_cm-1": 421, "symmetry": "B (∥ c)", "relative_intensity": 57, "raman_active": true, "kinetic_energy": "Al 56%, S 44%", "motion": "stretches Al–S"}, {"frequency_cm-1": 425, "symmetry": "E (⊥ c)", "relative_intensity": 100, "raman_active": true, "kinetic_energy": "Al 60%, S 40%", "motion": "stretches Al–S"}]}, "structure": {"cell": {"a": 5.406, "c": 10.805}, "sites": [["Cu", "2a", 0, 0, 0], ["Cu", "2c", 0, 0.5, 0.25], ["In", "2b", 0, 0, 0.5], ["Al", "2d", 0, 0.5, 0.75], ["S", "8g", 0.2319, 0.2399, 0.8674]], "relaxed_in": "r²SCAN", "starting_structure": "a calculated one from the Materials Project"}, "ground_state": {"method": "r²SCAN", "program": "dft", "energy_above_hull_meV_per_atom": 5, "magnetic_order": "none"}, "notes_on_the_results": {"notes": ["The Born charges, as means over directions and each element's atoms, are 0.72 for Cu, 2.93 for In, 2.60 for Al and −1.74 for S. A line's dipole needn't follow from the mean Born charges, since their principal values run from −2.52 to −1.12 for S."]}, "run_times": {"this_property": ["r²SCAN DFPT Γ-point phonons, permittivity and Born charges with their ground state (8 atoms, 128 k-points, further k-points of its own for the field's response): 32 s on 16 vCPUs (AMD EPYC 9R45)."]}}